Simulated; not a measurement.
{"formula": "SrMg2WN4", "space_group": "Pmn2_1", "property": "phonon spectrum", "method": {"name": "harmonic phonons by finite displacements in r²SCAN", "program": "The DFT code for the forces and phonopy 4.13 for the interpolation, with our own scripts for the force constants and sums", "known_error": "In our tests of r²SCAN on insulators without moments, the highest optical frequency at Γ, without any longitudinal shift, was typically 1.3% from the measured one (91 crystals) and the entropy at 298 K 1.2% (62), with nine in ten within about 6 and 4%, but one soft polar mode was 30% too low."}, "notes": ["The force constants are from frozen waves at 8 distinct wavevectors, on a superlattice that is at least 10 Å across.", "The LO–TO splitting is from Born charges and ε∞ found by perturbation theory with r²SCAN.", "The optical frequencies at Γ are without the shift of the longitudinal modes.", "The sums over the modes are given whether or not the crystal survives to each temperature, and leave out anharmonicity and thermal expansion.", "An instability between the calculated wavevectors could be missed, as could a weak one to a uniform strain.", "The Debye temperature is that of a Debye spectrum with the same mean frequency, and can lie far from the usual one, which rests on the sound waves.", "The dispersion's lines are in the reciprocal axes of the conventional cell, and run from Γ up to the wave that doubles the primitive cell. A point with * is interpolated, which is least sure for the lowest branches, and can make a real mode imaginary. At ζ = 0 the longitudinal modes have their shift for that direction.", "Wavevectors q are in the reciprocal axes of the conventional cell.", "The values leave out spin–orbit coupling.", "The remaining notes are on the crystal's structure and ground state.", "The gap in r²SCAN is typically 20 to 30% too narrow, by our tests."], "values": {"has_imaginary_modes": false, "highest_frequency_cm-1": 935, "optical_frequencies_at_gamma_cm-1": [97, 106, 118, 133, 136, 152, 160, 170, 180, 184, 249, 254, 257, 260, 269, 286, 305, 312, 318, 321, 337, 359, 361, 364, 389, 405, 408, 409, 422, 460, 474, 479, 482, 511, 513, 514, 524, 701, 724, 735, 757, 770, 809, 919, 928], "highest_longitudinal_frequency_at_gamma_cm-1": 935, "frequencies_at_zone_boundary_cm-1": {"q = (1/2, 1/2, 0)": [56, 56, 90, 90, 113, 113, 136, 136, 153, 153, 170, 170, 217, 217, 249, 249, 272, 272, 294, 294, 306, 306, 328, 328, 350, 350, 378, 378, 412, 412, 421, 421, 455, 455, 486, 486, 519, 519, 542, 542, 724, 724, 746, 746, 831, 831, 925, 925], "q = (0, 1/2, 0)": [62, 67, 72, 76, 90, 118, 120, 124, 149, 158, 167, 168, 220, 221, 224, 254, 264, 278, 293, 293, 318, 321, 327, 334, 348, 358, 358, 377, 408, 409, 412, 421, 465, 470, 487, 497, 510, 522, 526, 559, 720, 726, 758, 763, 807, 817, 925, 927], "q = (0, 0, 1/2)": [67, 67, 82, 82, 107, 107, 133, 133, 144, 144, 161, 161, 214, 214, 232, 232, 248, 248, 305, 305, 307, 307, 322, 322, 371, 371, 384, 384, 415, 415, 422, 422, 469, 469, 483, 483, 519, 519, 537, 537, 713, 713, 784, 784, 805, 805, 926, 926], "q = (1/2, 0, 1/2)": [73, 73, 98, 98, 123, 123, 132, 132, 141, 141, 162, 162, 202, 202, 241, 241, 273, 273, 288, 288, 303, 303, 327, 327, 350, 350, 397, 397, 412, 412, 437, 437, 458, 458, 476, 476, 509, 509, 551, 551, 710, 710, 769, 769, 824, 824, 926, 926], "q = (1/2, 0, 0)": [76, 76, 77, 77, 112, 112, 136, 136, 148, 148, 171, 171, 235, 235, 260, 260, 274, 274, 287, 287, 307, 307, 333, 333, 356, 356, 389, 389, 407, 407, 421, 421, 460, 460, 486, 486, 515, 515, 524, 524, 716, 716, 739, 739, 853, 853, 925, 925], "q = (1/2, 1/2, 1/2)": [84, 84, 110, 110, 126, 126, 135, 135, 141, 141, 159, 159, 185, 185, 226, 226, 263, 263, 283, 283, 300, 300, 333, 333, 346, 346, 379, 379, 408, 408, 452, 452, 465, 465, 484, 484, 511, 511, 536, 536, 730, 730, 782, 782, 810, 810, 926, 926], "q = (0, 1/2, 1/2)": [90, 90, 92, 92, 115, 115, 133, 133, 142, 142, 160, 160, 196, 196, 217, 217, 230, 230, 310, 310, 318, 318, 323, 323, 337, 337, 378, 378, 415, 415, 421, 421, 478, 478, 503, 503, 515, 515, 541, 541, 727, 727, 786, 786, 801, 801, 926, 926]}, "dispersion_cm-1": {"(ζ, 0, 0)": {"ζ = 0": [0, 0, 0, 97, 106, 118, 133, 136, 152, 160, 176, 180, 184, 249, 255, 257, 259, 285, 286, 305, 312, 318, 328, 337, 359, 361, 364, 390, 405, 408, 409, 429, 460, 479, 482, 486, 511, 514, 525, 526, 701, 724, 735, 770, 809, 880, 919, 928], "ζ = 1/4*": [39, 40, 65, 102, 105, 118, 123, 137, 153, 155, 169, 182, 200, 253, 254, 260, 264, 277, 292, 295, 302, 323, 330, 330, 357, 358, 377, 391, 406, 407, 414, 427, 458, 472, 485, 486, 513, 514, 524, 525, 705, 728, 729, 756, 827, 872, 921, 928], "ζ = 1/2": [76, 76, 77, 77, 112, 112, 136, 136, 148, 148, 171, 171, 235, 235, 260, 260, 274, 274, 287, 287, 307, 307, 333, 333, 356, 356, 389, 389, 407, 407, 421, 421, 460, 460, 486, 486, 515, 515, 524, 524, 716, 716, 739, 739, 853, 853, 925, 925]}, "(0, ζ, 0)": {"ζ = 0": [0, 0, 0, 97, 106, 119, 133, 139, 160, 166, 170, 180, 184, 249, 255, 257, 266, 269, 286, 305, 312, 321, 323, 337, 359, 361, 367, 389, 405, 408, 415, 422, 460, 474, 479, 497, 511, 513, 525, 557, 701, 724, 757, 763, 809, 825, 919, 935], "ζ = 1/4*": [37, 48, 63, 94, 102, 117, 124, 134, 141, 162, 165, 173, 193, 234, 249, 251, 274, 280, 289, 299, 319, 321, 325, 332, 342, 359, 370, 382, 405, 409, 415, 422, 461, 468, 492, 493, 510, 517, 526, 558, 711, 725, 760, 760, 808, 821, 921, 931], "ζ = 1/2": [62, 67, 72, 76, 90, 118, 120, 124, 149, 158, 167, 168, 220, 221, 224, 254, 264, 278, 293, 293, 318, 321, 327, 334, 348, 358, 358, 377, 408, 409, 412, 421, 465, 470, 487, 497, 510, 522, 526, 559, 720, 726, 758, 763, 807, 817, 925, 927]}, "(0, 0, ζ)": {"ζ = 0": [0, 0, 0, 97, 106, 118, 134, 136, 152, 170, 174, 180, 184, 249, 255, 257, 259, 269, 294, 305, 317, 318, 321, 337, 361, 364, 370, 389, 408, 409, 411, 422, 469, 474, 479, 482, 513, 514, 525, 532, 701, 735, 757, 770, 809, 837, 920, 928], "ζ = 1/4*": [37, 52, 82, 90, 104, 105, 127, 128, 157, 162, 162, 164, 190, 237, 246, 253, 254, 259, 300, 305, 309, 316, 319, 324, 369, 372, 372, 391, 410, 415, 416, 420, 469, 474, 476, 483, 513, 527, 528, 532, 703, 728, 765, 780, 802, 828, 922, 928], "ζ = 1/2": [67, 67, 82, 82, 107, 107, 133, 133, 144, 144, 161, 161, 214, 214, 232, 232, 248, 248, 305, 305, 307, 307, 322, 322, 371, 371, 384, 384, 415, 415, 422, 422, 469, 469, 483, 483, 519, 519, 537, 537, 713, 713, 784, 784, 805, 805, 926, 926]}}, "density_of_states": {"bin_width_cm-1": 50, "percent_of_modes": [1, 7, 11, 7, 6, 8, 11, 6, 8, 8, 8, 0, 0, 0, 5, 4, 4, 0, 4]}, "mean_frequency_cm-1": 382, "mean_frequency_by_element_cm-1": {"Sr": 142, "Mg": 308, "W": 200, "N": 524}, "debye_temperature_of_the_mean_frequency_K": 733, "widest_gap_cm-1": 142, "branch_groups": [{"branches": 28, "range_cm-1": [0, 397], "kinetic_energy_percent": {"Mg": 36, "N": 23, "Sr": 21, "W": 19}}, {"branches": 12, "range_cm-1": [404, 559], "kinetic_energy_percent": {"N": 83, "Mg": 15}}, {"branches": 6, "range_cm-1": [701, 880], "kinetic_energy_percent": {"N": 92}}, {"branches": 2, "range_cm-1": [919, 935], "kinetic_energy_percent": {"N": 99}}], "zero_point_energy_meV_per_atom": 71.0, "vibrational_free_energy_meV_per_atom": {"50 K": 71, "100 K": 69, "200 K": 60, "298 K": 44, "600 K": -40, "1000 K": -207}, "vibrational_entropy_J_per_K_mol_atoms": {"50 K": 1.4, "100 K": 4.8, "200 K": 12.4, "298 K": 19.1, "600 K": 33.7, "1000 K": 45.8}, "isochoric_heat_capacity_J_per_K_mol_atoms": {"50 K": 2.9, "100 K": 7.5, "200 K": 14.6, "298 K": 18.5, "600 K": 22.8, "1000 K": 24.1}, "isochoric_specific_heat_at_298_K_J_per_g_K": 0.394, "mean_on_site_force_constant_N_per_m": {"Sr": 132, "Mg": 151, "W": 807, "N": 267}, "rms_displacement_along_one_axis_at_298_K_Å": {"Sr": 0.09, "Mg": 0.081, "W": 0.061, "N": 0.084}, "rms_displacement_along_one_axis_at_0_K_Å": {"Sr": 0.041, "Mg": 0.051, "W": 0.027, "N": 0.055}, "rms_displacement_by_axis_at_298_K_Å": {"Sr": {"a": 0.077, "b": 0.104, "c": 0.086}, "Mg": {"a": 0.081, "b": 0.081, "c": 0.082}, "W": {"a": 0.057, "b": 0.064, "c": 0.062}, "N": {"a": 0.08, "b": 0.088, "c": 0.085}}}, "structure": {"cell": {"a": 7.481, "b": 5.738, "c": 5.477}, "sites": [["Sr", "2a", 0, 0.1852, 0], ["Mg", "4b", 0.2472, 0.3285, 0.4843], ["W", "2a", 0, 0.804, 0.477], ["N", "2a", 0, 0.1317, 0.5234], ["N", "2a", 0, 0.7573, 0.139], ["N", "4b", 0.2014, 0.6643, 0.6108]], "relaxed_in": "r²SCAN", "starting_structure": "a calculated one from the Alexandria database"}, "ground_state": {"method": "r²SCAN", "program": "dft", "energy_above_hull_meV_per_atom": 23, "magnetic_order": "none"}, "notes_on_the_results": {"notes": ["The zone's boundary is listed only where a wave doubles the cell. The softest mode there has 49% of its kinetic energy on Sr, 32% on W and 13% on N. Sr moves furthest."]}, "run_times": {"this_property": ["r²SCAN single point, 29 runs (16 atoms, 64 k-points): 19 to 25 s each on 4 vCPUs (AMD EPYC), summing to 10 min.", "r²SCAN single point, 90 runs (32 atoms, 32 k-points): 12 to 23 s each on 16 vCPUs (AMD EPYC), summing to 24 min.", "r²SCAN DFPT permittivity and Born charges with their ground state (16 atoms, 36 k-points, further k-points of its own for the field's response): 15 s on 16 vCPUs (AMD EPYC).", "phonopy, phonon spectrum and thermal properties from given force constants (16 atoms): 4 s on 4 vCPUs (AMD EPYC).", "phonopy, phonon density of states from given force constants (16 atoms): 3 s on 4 vCPUs (AMD EPYC).", "phonopy, phonon dispersion from given force constants (16 atoms): 2 s on 4 vCPUs (AMD EPYC).", "Together these used 7.3 vCPU-hours."]}}